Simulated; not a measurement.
{"step": "Mo((CH3)3CN)2(CH3NCH2)(N(CH3)2)* → Mo((CH3)3CN)2(N(CH3)2)* + CH3NCH2*", "face": "Mo₅Si₃(110)", "about": "Part of a network of reactions for the thermal atomic layer deposition of Mo5Si3 on itself. The slab was cut from the crystal at rev-vdW-DF2's lattice (a = 9.661, c = 4.905 Å), and is 6.8 Å thick, with its lowest 39% of atoms held and Si outermost. In rev-vdW-DF2 it had the lowest surface energy of 18 endings of 3 low-index faces that aren't polar, each in its smallest cell, at chemical potentials midway between those of the film's equilibria with its two neighbouring solids. In rev-vdW-DF2's tests of this slab with Cl, CO and an adatom, a finer k-mesh than the energies' moved an energy of adsorption by up to 0.01 eV (0.7%), a wider cell (where the site was the same) by 0.010 eV (0.5%), and more held layers by 0.11 eV (5.8%), where the percentages are of those energies' mean size.", "method": "Plane-wave PAW DFT in our DFT code. rev-vdW-DF2 made the structures and vibrations, from starts that learned potentials proposed, and r²SCAN+rVV10, optB88-vdW and RPBE are single points on those structures. optB88-vdW is close kin to rev-vdW-DF2, so their agreement shows little, and RPBE has no dispersion, so it binds large fragments too weakly. A star marks what is adsorbed. Each fragment is alone in its cell on a clean face, where a film that grows is crowded and rough. Energies are electronic, with no zero-point energy unless they say so. The slab is Mo50Si40, with its lowest 35 atoms held, in a cell of 1.68 nm² by 25 Å, with a dipole correction. Its k-mesh is 2×2 shifted for structures and 3×3 shifted for energies, which are extrapolated from a Gaussian smearing of 0.2 eV. Each energy had a search for lower electronic states. rev-vdW-DF2's also tested for a magnet, and the other methods have spin only where it found one. Wavenumbers are with the slab held still, so by the reduced mass the stretch of a bond to one of its atoms is too low, by up to about half where that atom is much the lighter. Reactants and products are each at their lowest found, and apart, from runs that aren't among those timed here. Atoms count as bonded within 1.22 times the sum of their covalent radii plus 0.1 Å, and hollows of different stacking aren't told apart.", "search": "The learned potential PET-MAD began 18 scans and 40 guesses with the bonds half made, and refined the lowest, which it also tried at 24 other places. Another learned potential climbed from 32 copies of the lowest tops. DFT tried 3 of the lowest paths, and a lower one may exist. Moves between sites and conformers are taken to be faster than the step. One calculator jumped between all these structures, which is the likely cause of any warning on its trajectory's energy.", "known_errors": ["Against 15 barriers of small molecules on Ru, Rh, Ir and NiAl, derived from measurements (three are those of functionals that match molecular beams, one of them RPBE), the mean absolute error was 0.41 eV (46% of the mean size) in rev-vdW-DF2, 0.50 (55%) in r²SCAN+rVV10, 0.35 (39%) in optB88-vdW and 0.16 (18%) in RPBE. On average rev-vdW-DF2 put the 7 from the gas 0.56 eV (77%) too low, the 5 splittings on the surface 0.29 eV (31%) too low and the 3 recombinations 0.28 eV (22%) too high. In rev-vdW-DF2, 29 differences between them of over 0.2 eV (0.87 on average) were 58% off, and 86% had the right sign. So rev-vdW-DF2 missed our pass mark (0.2 eV and 25%, with differences under 50% off and 85% right in sign). RPBE met it. Trends between faces are barely tested. No measured case had a halogen, a precursor or a large ligand, or was on Mo or a silicide.", "In all 26 whole reactions that were checked against tabulated enthalpies (of metal halides, carbonyls and RuO₄), all four methods put the way from the gaseous precursor to the film too far uphill, by a mean 1.6 to 1.9 eV a molecule (47% to 57% of the mean size). Their spread doesn't show this error, and how it's shared among the steps is unknown.", "A random 162 steps were searched again on PET-MAD alone, about three times as hard and from another seed. In rev-vdW-DF2 its top was over 0.1 eV lower (about 14% of a typical barrier) in 24, and that much higher in 11. Only 10 of the lower ones were converged saddles that lead to the products, and those were at most 0.5 eV lower.", "As a test of the program alone, VASP made r²SCAN+rVV10 single points on the same structures for 1099 steps of smaller fragments without spin. Its barriers differed from our DFT code's by a mean 0.004 eV (0.6% of their mean size), and by at most 0.03."], "outcome": "The top is a saddle that was converged on DFT's forces, with a negative curvature along its mode. DFT relaxations from its two sides gave the structures before and after it. Those could stop at 0.05 eV/Å, so either may be a shelf and no true minimum.", "top_above_the_reactants_eV": {"rev-vdW-DF2": 0.22, "r²SCAN+rVV10": 0.22, "optB88-vdW": 0.22, "RPBE": 0.14, "range": "0.08 eV, 40% of their mean size (0.00 eV without RPBE)"}, "reaction_energy_eV": {"rev-vdW-DF2": -1.6, "r²SCAN+rVV10": -1.67, "optB88-vdW": -1.62, "RPBE": -1.84, "range": "0.24 eV, 14% of their mean size (0.07 eV without RPBE)", "signs": "agree"}, "rates": {"about": "By transition-state theory, at kT/h over the highest in free energy of the top and the two sides, with no tunnelling, diffusion or count of equivalent paths. Where two fragments meet, a constant is per site, and is to be multiplied by both coverages. The adsorbate's atoms vibrate harmonically on a rigid slab, with imaginary modes and those under 50 cm⁻¹ raised to that, which understates the entropy of what is loosely bound.", "°C": [200, 300, 400], "forward": {"rev-vdW-DF2_zero_point_change_to_the_top_eV": 0.0, "rev-vdW-DF2_prefactor_over_the_top_at_300_°C_per_s": "4.2e+12", "log10_rate_constant_per_s": {"rev-vdW-DF2": [10.3, 10.7, 11.0], "r²SCAN+rVV10": [10.3, 10.7, 11.0], "optB88-vdW": [10.2, 10.7, 11.0], "RPBE": [11.2, 11.4, 11.6], "range": [1.0, 0.7, 0.6], "range_without_RPBE": [0.1, 0.0, 0.0]}}, "backward": {"rev-vdW-DF2_zero_point_change_to_the_top_eV": -0.02, "rev-vdW-DF2_prefactor_over_the_top_at_300_°C_per_s": "3.0e+12", "log10_rate_constant_per_s": {"rev-vdW-DF2": [-6.6, -3.2, -0.9], "r²SCAN+rVV10": [-7.4, -3.9, -1.5], "optB88-vdW": [-6.9, -3.5, -1.1], "RPBE": [-8.3, -4.7, -2.2], "range": [1.7, 1.5, 1.3], "range_without_RPBE": [0.8, 0.7, 0.6]}}}, "in_rev-vdW-DF2": {"apart": {"Mo((CH3)3CN)2(CH3NCH2)(N(CH3)2)*": "Mo to 2 Mo and 3 Si; C to 1 Mo; N to 1 Mo (×2); N to 2 Si; H to 1 Mo", "Mo((CH3)3CN)2(N(CH3)2)*": "Mo to 3 Mo and 3 Si; N to 2 Mo; N to 1 Si", "CH3NCH2*": "C to 1 Si; N to 2 Mo"}, "along_the_path": {"before": {"eV_against_the_top_on_the_structures_mesh": -0.08, "parting_Mo1–N5_Å": 2.29, "bonded": "Mo to 2 Mo and 3 Si; C to 1 Mo (×2); N to 1 Mo (×2); N to 2 Si; H to 1 Mo"}, "top": {"eV_against_the_top_on_the_structures_mesh": 0.0, "parting_Mo1–N5_Å": 2.81, "bonded": "Mo to 3 Mo and 3 Si; C to 1 Mo; N to 1 Mo (×2); N to 2 Si; H to 1 Mo"}, "after": {"eV_against_the_top_on_the_structures_mesh": -0.04, "parting_Mo1–N5_Å": 3.31, "bonded": "Mo to 2 Mo and 3 Si; C to 1 Mo; N to 1 Mo (×2); N to 2 Si; H to 1 Mo"}}, "at_the_top": {"bonds_to_the_slab_Å": {"Mo1–Si(s)": [2.51, 2.87, 3.05], "Mo1–Mo(s)": [2.98, 3.42, 3.44], "C2–Mo(s)": [2.21], "N5–Mo(s)": [2.06], "N37–Si(s)": [1.9, 1.95], "N42–Mo(s)": [2.21], "H45–Mo(s)": [2.05]}, "own_bonds_Å": {"C2–N5": 1.44, "N5–C6": 1.46, "C10–C14": 1.54, "C14–C15": 1.54, "C14–C19": 1.54, "Mo1–N23": 1.77, "C14–N23": 1.45, "C24–C28": 1.53, "C28–C29": 1.53, "C28–C33": 1.53, "Mo1–N37": 2.12, "C28–N37": 1.51, "Mo1–N42": 2.18, "C38–N42": 1.48, "N42–C43": 1.46}, "bader_charge_e": -1.57, "bader_charges_e": {"Mo1": 1.46, "C2": 0.04, "N5": -1.07, "C6": 0.33, "C10": 0.02, "C14": 0.38, "C15": 0.03, "C19": 0.03, "N23": -1.01, "C24": 0.02, "C28": 0.32, "C29": 0.02, "C33": 0.0, "N37": -1.63, "C38": 0.3, "N42": -1.06, "C43": 0.26}, "work_function_eV": {"clean": 4.94, "with_it": 3.72}, "d_band_centre_of_the_bonded_atoms_when_clean_eV": -0.34, "largest_move_of_a_slab_atom_Å": 0.26, "wavenumbers_cm-1": "69i 52 61 64 80 86 92 120 133 139 151 157 178 186 195 202 212 232 239 243 257 263 270 278 285 303 306 311 312 332 340 361 361 371 374 382 391 401 442 485 490 502 505 517 541 552 557 563 611 771 784 868 888 895 906 908 909 914 929 938 980 1004 1007 1011 1015 1033 1055 1063 1071 1082 1095 1116 1144 1150 1157 1170 1174 1175 1188 1211 1214 1315 1335 1340 1341 1342 1362 1368 1370 1374 1383 1393 1405 1412 1417 1419 1423 1424 1428 1431 1437 1440 1442 1444 1447 1448 1464 1467 1516 2607 2867 2881 2895 2916 2919 2936 2938 2944 2947 2947 2950 2955 2968 2969 2986 2994 3003 3005 3009 3011 3016 3017 3024 3028 3029 3031 3040 3062", "structure_Å": "Mo1 0.00 0.00 1.26; C2 -3.36 0.20 1.16; H3 -2.80 1.02 1.64; H4 -4.34 0.08 1.65; N5 -2.62 -1.03 1.19; C6 -3.13 -1.92 2.22; H7 -2.58 -2.87 2.25; H8 -3.07 -1.45 3.21; H9 -4.20 -2.16 2.02; C10 -1.70 2.89 3.53; H11 -0.94 3.54 3.07; H12 -2.55 2.83 2.84; H13 -2.04 3.38 4.45; C14 -1.15 1.49 3.87; C15 -2.28 0.69 4.55; H16 -2.58 1.20 5.48; H17 -3.16 0.61 3.90; H18 -1.93 -0.32 4.81; C19 0.02 1.60 4.87; H20 0.43 0.60 5.08; H21 0.83 2.24 4.49; H22 -0.34 2.03 5.81; N23 -0.72 0.80 2.67; C24 2.14 -1.94 3.56; H25 3.08 -1.86 3.00; H26 2.36 -2.47 4.50; H27 1.78 -0.94 3.81; C28 1.10 -2.73 2.77; C29 -0.17 -2.87 3.61; H30 -0.89 -3.54 3.11; H31 -0.65 -1.90 3.77; H32 0.08 -3.31 4.59; C33 1.65 -4.12 2.45; H34 0.92 -4.73 1.90; H35 1.89 -4.64 3.39; H36 2.57 -4.06 1.85; N37 0.75 -1.97 1.50; C38 2.84 1.10 2.35; H39 2.49 1.30 3.38; H40 3.23 0.07 2.32; H41 3.68 1.79 2.13; N42 1.75 1.29 1.38; C43 1.33 2.68 1.59; H44 2.15 3.38 1.37; H45 0.39 2.91 1.02; H46 0.99 2.87 2.62; Mo(s) 0.35 -1.21 -1.94; Si(s) -0.84 0.92 -0.92; Mo(s) -2.29 -1.51 -0.79; Mo(s) 2.01 0.85 -0.77; Si(s) -0.15 -2.79 0.05; Si(s) 2.01 -1.65 0.05; Mo(s) -3.67 0.89 -0.93; Mo(s) 0.68 3.33 -0.97"}}, "notes": ["Whatever has over nine atoms other than H is in a wider cell than the rest. Each energy is taken against its own cell's clean slab."], "run_times": ["a search for a fragment's poses with the learned potential PET-MAD (136 atoms): 2,370 s on 16 vCPUs (Intel Xeon).", "a search for a step's saddles with the learned potential PET-MAD (136 atoms): 1,830 s on 16 vCPUs (AMD EPYC).", "rev-vdW-DF2 search for a saddle and its ends in our DFT code, with the learned potential PET-MAD choosing the steps, 2 runs (136 atoms): 960 to 1,169 s each on 16 vCPUs (AMD EPYC).", "rev-vdW-DF2 relaxation of a slab in our DFT code (90 atoms): 49 s on 16 vCPUs (AMD EPYC).", "rev-vdW-DF2 single point on a slab in our DFT code, with a search for lower electronic states, 3 runs (90 to 136 atoms): 79 to 846 s each on 16 vCPUs (AMD EPYC, Intel Xeon).", "r²SCAN+rVV10 single point on a slab in our DFT code, with a search for lower electronic states, 2 runs (90 to 136 atoms): 182 to 458 s each on 16 vCPUs (AMD EPYC).", "optB88-vdW single point on a slab in our DFT code, with a search for lower electronic states, 2 runs (90 to 136 atoms): 117 to 248 s each on 16 vCPUs (AMD EPYC, Intel Xeon).", "RPBE single point on a slab in our DFT code, with a search for lower electronic states, 2 runs (90 to 136 atoms): 65 to 86 s each on 16 vCPUs (AMD EPYC).", "searches for saddles and their ends with a learned potential, and not DFT (136 atoms): 35 s on one shared H100.", "rev-vdW-DF2 force constants of an adsorbate by finite differences in our DFT code, 8 runs (136 atoms): 672 to 2,166 s each on 16 vCPUs (AMD EPYC, Intel Xeon)."]}